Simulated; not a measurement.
{"formula": "Tl4TeIF", "space_group": "P2_1/m", "property": "orbital make-up of the electronic states", "method": {"name": "r²SCAN+rVV10, with Löwdin's projections of the states", "program": "our DFT code", "known_error": "In our tests on 61 crystals, our DFT code and VASP agreed within 0.05 eV on a centre and 1 point on a share nine times in ten, but another choice of orbitals often changes a share by 10 to 60% of itself, and typically moves a centre by 0.1 eV, or by 0.3 for an early metal's d and 0.7 for a metal's p."}, "notes": ["Our DFT code projects the states on free atoms' orbitals, made orthogonal by Löwdin's method, and our own script averages over energy, so counts and shares are approximate.", "A shell's centre is the mean energy of the middle 80% of its filled states, over all its element's atoms, and its marks are the means around their 10% and 90% points. Its count includes its share of the bonds, so a formally empty shell has one too.", "What a shell has below the lowest energy that is counted, as in the 2s bands of N, O and F, is left out, so its count can be short.", "Energies are from the valence-band top, and states are counted down to −12 eV, or −17 for Tl 6s and Te 5s. A shell may have gaps between its marks, so its centre is a mean and needn't be a level. Weight in a distant band can pull a mark far out, and the centre too.", "The shares of the highest filled and the lowest empty state are means over any states that are degenerate with them. Those within 0.3 eV can differ, since a flatter band nearby can outweigh that state.", "The rest of the states lies in shells that aren't named, such as most elements' outer s, or in no orbital, as between the atoms.", "These states are calculated without spin–orbit coupling, which would split I 5p, Te 5p and Tl 6p.", "The remaining notes are on the crystal's structure and ground state.", "Without spin–orbit coupling, a narrow gap in r²SCAN+rVV10 of a compound of Sb, Te, Hg or Tl can be too wide as well as too narrow.", "With spin–orbit coupling a gap in r²SCAN+rVV10 is usually too narrow, so it needn't be nearer the real one than the gap without."], "values": {"filled_shells": {"Tl 6s": {"electrons_per_atom": 1.8, "centre_eV": -4.94, "lower_mark_eV": -6.9, "upper_mark_eV": -1.5}, "Tl 6p": {"electrons_per_atom": 0.9, "centre_eV": -3.64, "lower_mark_eV": -8.9, "upper_mark_eV": -1.0}, "Te 5s": {"electrons_per_atom": 1.7, "centre_eV": -10.38, "lower_mark_eV": -11.7, "upper_mark_eV": -7.5}, "Te 5p": {"electrons_per_atom": 4.3, "centre_eV": -1.65, "lower_mark_eV": -5.0, "upper_mark_eV": -0.6}, "I 5p": {"electrons_per_atom": 5.2, "centre_eV": -2.48, "lower_mark_eV": -4.1, "upper_mark_eV": -1.5}, "F 2p": {"electrons_per_atom": 5.6, "centre_eV": -5.04, "lower_mark_eV": -6.6, "upper_mark_eV": -3.4}}, "shares_within_0.3_eV_of_the_valence_band_top_percent": {"Te 5p": 48, "Tl 6s": 26, "Tl 6p": 16, "I 5p": 9, "the rest": 1}, "shares_within_0.3_eV_of_the_conduction_band_bottom_percent": {"Tl 6p": 80, "Tl 6s": 4, "Te 5s": 4, "I 5p": 2, "Te 5p": 2, "F 2p": 1, "the rest": 8}, "shares_of_the_highest_filled_state_percent": {"Te 5p": 48, "Tl 6s": 27, "Tl 6p": 12, "I 5p": 11, "the rest": 1}, "shares_of_the_lowest_empty_state_percent": {"Tl 6p": 83, "Tl 6s": 3, "Te 5p": 2, "I 5p": 1, "F 2p": 1, "Te 5s": 1, "the rest": 9}}, "structure": {"cell": {"a": 6.823, "b": 7.122, "c": 10.072, "beta": 113.3}, "sites": [["Tl", "2e", 0.135, 0.25, 0.4416], ["Tl", "2e", 0.1426, 0.25, 0.8752], ["Tl", "4f", 0.4063, 0.0154, 0.2475], ["Te", "2e", 0.7486, 0.25, 0.5423], ["I", "2e", 0.7551, 0.25, 0.0853], ["F", "2e", 0.3416, 0.25, 0.7182]], "relaxed_in": "r²SCAN+rVV10", "starting_structure": "a calculated one from the Alexandria database"}, "ground_state": {"method": "r²SCAN+rVV10", "program": "our DFT code", "energy_above_hull_meV_per_atom": 32, "magnetic_order": "none"}, "run_times": {"this_property": ["Our DFT code, r²SCAN+rVV10 single point with density of states (14 atoms, 48 k-points, 432-point k-mesh for the density of states): 1.7 min on 16 vCPUs (Intel Xeon)."]}}